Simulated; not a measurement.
{"formula": "Rb4PbP2Se8", "space_group": "Ibam", "property": "orbital make-up of the electronic states", "method": {"name": "r²SCAN+rVV10, with Löwdin's projections of the states", "program": "our DFT code", "known_error": "In our tests on 61 crystals, our DFT code and VASP agreed within 0.05 eV on a centre and 1 point on a share nine times in ten, but another choice of orbitals often changes a share by 10 to 60% of itself, and typically moves a centre by 0.1 eV, or by 0.3 for an early metal's d and 0.7 for a metal's p."}, "notes": ["Our DFT code projects the states on free atoms' orbitals, made orthogonal by Löwdin's method, and our own script averages over energy, so counts and shares are approximate.", "A shell's centre is the mean energy of the middle 80% of its filled states, over all its element's atoms, and its marks are the means around their 10% and 90% points. Its count includes its share of the bonds, so a formally empty shell has one too.", "Energies are from the valence-band top, and states are counted down to −17 eV. A shell may have gaps between its marks, so its centre is a mean and needn't be a level. Weight in a distant band can pull a mark far out, and the centre too.", "The shares of the highest filled and the lowest empty state are means over any states that are degenerate with them. Those within 0.3 eV can differ, since a flatter band nearby can outweigh that state.", "The rest of the states lies in shells that aren't named, such as most elements' outer s, or in no orbital, as between the atoms. Most metals' empty p shells aren't projected on, so their neighbours' counts and shares take in part of that weight.", "These states are calculated without spin–orbit coupling, which would split Pb 6p, Rb 4p and Se 4p.", "The remaining notes are on the crystal's structure and ground state.", "The gap in r²SCAN+rVV10 is typically 20 to 30% too narrow, by our tests.", "With spin–orbit coupling a gap in r²SCAN+rVV10 is usually too narrow, so it needn't be nearer the real one than the gap without."], "caution": "The crystal's structure or ground state is in some doubt; see the notes after the results.", "structure": {"cell": {"a": 9.321, "b": 18.923, "c": 10.439}, "sites": [["Rb", "8g", 0, 0.2364, 0.25], ["Rb", "8j", 0.1151, 0.4138, 0], ["Pb", "4a", 0, 0, 0.25], ["P", "8j", 0.2017, 0.1273, 0], ["Se", "8j", 0.0316, 0.8957, 0], ["Se", "8j", 0.245, 0.7403, 0], ["Se", "16k", 0.2078, 0.4236, 0.3275]], "relaxed_in": "r²SCAN+rVV10", "starting_structure": "a calculated one from the Materials Project"}, "values": {"filled_shells": {"Rb 4p": {"electrons_per_atom": 6.0, "centre_eV": -10.59, "lower_mark_eV": -10.8, "upper_mark_eV": -10.4}, "Pb 6s": {"electrons_per_atom": 2.0, "centre_eV": -6.96, "lower_mark_eV": -8.6, "upper_mark_eV": -1.9}, "Pb 6p": {"electrons_per_atom": 1.5, "centre_eV": null, "lower_mark_eV": null, "upper_mark_eV": -1.3}, "P 3p": {"electrons_per_atom": 3.0, "centre_eV": null, "lower_mark_eV": null, "upper_mark_eV": -3.9}, "Se 4p": {"electrons_per_atom": 4.7, "centre_eV": -1.76, "lower_mark_eV": -5.3, "upper_mark_eV": -0.3}}, "shares_within_0.3_eV_of_the_valence_band_top_percent": {"Se 4p": 96, "P 3p": 1, "the rest": 3}, "shares_within_0.3_eV_of_the_conduction_band_bottom_percent": {"Se 4p": 45, "Pb 6p": 18, "P 3p": 4, "the rest": 33}, "shares_of_the_highest_filled_state_percent": {"Se 4p": 98, "P 3p": 1, "the rest": 2}, "shares_of_the_lowest_empty_state_percent": {"Se 4p": 35, "Pb 6p": 29, "P 3p": 5, "the rest": 32}}, "ground_state": {"method": "r²SCAN+rVV10", "program": "our DFT code", "energy_above_hull_meV_per_atom": 0, "magnetic_order": "none"}, "notes_on_the_results": {"notes": ["Part of Pb 6p lies far down, among the s bands, which pull its lower mark down to −10.9 eV, and can pull its centre too, which comes out at −3.05 eV, so neither is given as a value.", "Part of P 3p lies far down, among the s bands, which pull its lower mark down to −12.6 eV, and can pull its centre too, which comes out at −6.35 eV, so neither is given as a value.", "The highest energy at which Rb 4p holds most of the states is −10.31 eV, and the next band begins 1.30 eV above that.", "The remaining notes are on the crystal's structure and ground state.", "The ground state's band edges weren't searched for again with spin–orbit coupling, so its gap with that may be too wide."]}, "run_times": {"this_property": ["Our DFT code, r²SCAN+rVV10 single point with density of states (30 atoms, 3×3×3 k-mesh, 7×7×7 k-mesh for the density of states): 2.3 min on 16 vCPUs (AMD EPYC)."]}}